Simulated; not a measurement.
{"formula": "C7H11N3O", "space_group": "P2_1/m", "property": "relaxed structure and formation energy", "method": {"name": "r²SCAN+rVV10", "program": "dft", "known_error": "On molecular and organic crystals with hydrogen in our tests, none with a Hubbard U, it put 14 formation energies 0.1 eV per atom below their measured enthalpies, and made volumes 5% too small, on average. Its competing phases and elements may have used any of our builds. Put on one zero, their energies agreed within 0.13 meV per atom in nine of ten, but about one magnetic run in fifty ended in another state."}, "notes": ["The hull is built from a list of measured and predicted phases of these elements, in the same method. Most of those were relaxed by a learned potential and then loosely by DFT, which in a few left the potential's cell as it was.", "The formation energy leaves out zero-point energy, which matters with so much hydrogen.", "The cohesive energy is relative to free atoms, and not to free molecules.", "An organic compound can lie far above the hull and still keep, since its bonds change only over high barriers.", "The groups are judged by their atoms' distances, and leave out bonds to metals.", "A label such as C1 counts that element's sites, in the structure's order.", "The formation energy is relative to graphite, H₂ molecules, O₂ molecules and N₂ molecules.", "Our list of phases has no other structure of this formula, so none was compared.", "In a crystal of molecules, the gap in r²SCAN+rVV10 was typically 35 to 45% narrower than by G₀W₀ in our tests."], "values": {"formation_energy_eV_per_atom": -0.165, "energy_above_hull_meV_per_atom": 182, "cohesive_energy_eV_per_atom": 4.57, "band_gap_eV": 4.33, "gap_is_direct": false, "least_direct_gap_eV": 4.4, "density_g_per_cm3": 1.34, "volume_Å3_per_atom": 8.6, "magnetic_order": "none", "covalent_groups_of_non_metals_per_formula_unit": {"C6H11N2": 1, "CNO": 1}, "dimensions_of_bonding": 0, "is_polar": false, "nearest_neighbours_Å": {"C–H": 1.08, "C–N": 1.19, "C–O": 1.21}, "neighbours": {"C1 and C7": "1 H at 1.08 Å, 1 C at 1.36 Å and 1 N at 1.37 to 1.38 Å (C–C–N 107°)", "C2": "3 H at 1.09 Å and 1 N at 1.45 Å", "C3": "2 H at 1.09 Å (108° apart), 1 N at 1.46 Å and 1 C at 1.51 Å (N–C–C 112°)", "C4": "1 H at 1.09 Å and 2 N at 1.33 Å (N–C–N 108°)", "C5": "3 H at 1.09 Å and 1 C at 1.51 Å", "C6": "1 N at 1.19 Å and 1 O at 1.21 Å (N–C–O 180°)", "H1, H2, H3, H4, H5, H6, H7 and H8": "1 C at 1.08 to 1.09 Å", "O": "1 C at 1.21 Å", "N1 and N2": "3 C at 1.33 to 1.46 Å", "N3": "1 C at 1.19 Å"}, "lowest_mixture_of_other_formulas": [{"formula": "NH3", "space_group": "P2_13", "share_of_atoms": 0.364, "formation_energy_eV_per_atom": -0.365, "structure_is_from": "the Materials Project"}, {"formula": "NH3·H2O", "space_group": "Pbca", "share_of_atoms": 0.318, "formation_energy_eV_per_atom": -0.675}, {"formula": "C", "share_of_atoms": 0.318}], "energy_above_that_mixture_meV_per_atom": 182}, "measured": ["Measured at 123 K: a = 7.554 Å, b = 6.431 Å, c = 8.627 Å and β = 107.47° (Janikowski et al., Journal of Materials Chemistry, 2011; COD 7206887). The relaxed volume is 5.4% smaller. In the measured cell, the relaxed fractional coordinates put every atom but H within 0.17 Å of its measured place, and every H within 0.34 Å. A measured place of H is often rough, above all where it was found with X-rays, which hardly see H and put it too near the atom that it is bonded to.", "Measured: volume 9.08 Å³/atom (123 K, diffraction)."], "structure": {"cell": {"a": 7.537, "b": 6.16, "c": 8.507, "beta": 106.72}, "sites": [["C", "2e", 0.0014, 0.25, 0.1328], ["C", "2e", 0.1865, 0.25, 0.5744], ["C", "2e", 0.28, 0.25, 0.0257], ["C", "2e", 0.276, 0.25, 0.3175], ["C", "2e", 0.4885, 0.25, 0.092], ["C", "2e", 0.6941, 0.25, 0.6499], ["C", "2e", 0.9743, 0.25, 0.2846], ["H", "2e", 0.0547, 0.25, 0.603], ["H", "2e", 0.4248, 0.25, 0.3765], ["H", "2e", 0.548, 0.25, -0.0106], ["H", "2e", 0.8516, 0.25, 0.3263], ["H", "2e", 0.9048, 0.25, 0.0108], ["H", "4f", 0.2306, 0.1064, 0.9505], ["H", "4f", 0.2656, 0.1041, 0.6219], ["H", "4f", 0.4636, 0.6063, 0.8327], ["O", "2e", 0.6912, 0.25, 0.792], ["N", "2e", 0.1469, 0.25, 0.3966], ["N", "2e", 0.1901, 0.25, 0.157], ["N", "2e", 0.6964, 0.25, 0.5106]], "relaxed_in": "r²SCAN+rVV10", "before_relaxation": {"source": "a measured one from the Crystallography Open Database", "space_group": "P2_1/m", "cell": {"a": 7.554, "b": 6.431, "c": 8.627, "beta": 107.47}, "sites": [["C", "2e", 0.0045, 0.25, 0.1501], ["C", "2e", 0.2081, 0.25, 0.5863], ["C", "2e", 0.2742, 0.25, 0.0346], ["C", "2e", 0.2843, 0.25, 0.3271], ["C", "2e", 0.4831, 0.25, 0.0928], ["C", "2e", 0.7102, 0.25, 0.6617], ["C", "2e", 0.9855, 0.25, 0.3019], ["H", "2e", 0.1, 0.25, 0.622], ["H", "2e", 0.4154, 0.25, 0.373], ["H", "2e", 0.54, 0.25, 0.002], ["H", "2e", 0.8721, 0.25, 0.3283], ["H", "2e", 0.9073, 0.25, 0.0502], ["H", "4f", 0.23, 0.127, 0.9707], ["H", "4f", 0.279, 0.129, 0.625], ["H", "4f", 0.469, 0.628, 0.838], ["O", "2e", 0.7076, 0.25, 0.802], ["N", "2e", 0.1609, 0.25, 0.4098], ["N", "2e", 0.1927, 0.25, 0.1694], ["N", "2e", 0.7099, 0.25, 0.5241]]}}, "notes_on_the_results": {"notes": ["DFT reaches this structure both by itself and after a learned potential has taken the relaxation's first steps. No distortion of lower symmetry was looked for, except any that an order of spins or orbitals brings, so the crystal may be unstable against one.", "Its volume ends 5% smaller than in the measured structure from which it began. The calculation leaves out thermal and zero-point expansion.", "The strongest bonds, judged by their lengths, form separate C₆H₁₁N₂ and OCN groups, and the shortest contact between those is H–N at 2.04 Å. Between atoms other than H it is C–C at 3.09 Å.", "No moments survive from a start with parallel spins.", "The band gap is indirect, from the zone-boundary point k = (0.5, 0, 0) to a point near k = (0, 0.27, 0). The least direct gap lies at Γ. Here k is in the reciprocal axes of the conventional cell."]}, "run_times": {"relaxation_and_ground_state": ["The learned potential PET-MAD, first guess at the structure, which DFT may not use (44 atoms): 38 s on 4 vCPUs (AMD EPYC).", "r²SCAN+rVV10 single point, 2 runs (44 atoms, 24 k-points, spin-polarised): 8 to 10 s each on 16 vCPUs (AMD EPYC).", "r²SCAN+rVV10 relaxation, 4 runs (44 atoms): from 11 s (18 k-points, 9 steps) to 16 s (24 k-points, 12 steps) on 16 vCPUs (AMD EPYC), summing to 50 s.", "r²SCAN+rVV10 single point with band energies, 3 runs (44 atoms, 24 k-points): from 6 s (bands at 9 k-points) to 13 s (bands at 85 k-points) on 16 vCPUs (AMD EPYC), summing to 28 s.", "Together these used 28 vCPU-minutes."]}}